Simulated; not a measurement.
{"material": "GaN with Sc on 41.7% of the cation sites, stress-free", "series": ["GaN with n Sc on cation sites, in a cell of 48 formula units, stress-free: the number n changes", "GaN with 20 X on cation sites, in a cell of 48 formula units, stress-free: the element X changes", "GaN with 20 Sc on cation sites, in a cell of 48 formula units, stress-free: the dopants' arrangement changes"], "method": "Plane-wave PAW DFT in our DFT code, with static nuclei, in a neutral periodic cell of 48 formula units, Ga28Sc20N48. Structures were searched with the learned potential PET-MAD, which also proposed the steps, and relaxed on r²SCAN+rVV10's forces at the k-point (¼, ¼, ¼). Values in r²SCAN, PBEsol and LDA are each relaxed again in that functional, on its own lattice, and HSE06's are single points on the r²SCAN+rVV10 structures. Energies, gaps and charges are taken on four k-points that include Γ, after a search for lower electronic states, which also tries spin in the main method, and in the others if the gap is narrow. A gap is between the last filled and the first empty level there, a defect's included. The smooth cutoff is centred at 570 eV, or 510 eV in HSE06. The cell's size and c/a are free, and it keeps its hexagonal or cubic shape. The cations are in one fixed quasi-random arrangement. Coordinations are Hoppe's effective ones, with their weighted bond lengths. The layered structure is the wurtzite's own cell, relaxed with each column's mean buckling held at zero, so it needn't be a minimum. Rock salt and zinc blende have a quasi-random arrangement of their own. Two cells' levels are lined up by the mean electrostatic potential at their N atoms. There is no vibrational, surface or interface energy.", "known_errors": ["The checks against measurements give mean differences, for r²SCAN+rVV10 unless another method is named. Our marks were set beforehand. A value's is in brackets, and changes between compositions or stresses have to be within 50% of their size, with 80% going the right way.", "The lattice constant a, against AlScN and GaScN films: 0.8% off on 13 values (mark 1%); the changes are 31% off; 9 of 9 go the right way. This met our marks.", "The ratio c/a, against AlScN, AlBN, GaScN and ZnMgO films: 0.9% off on 20 values (mark 1.5%); the changes are 33% off; 12 of 12 go the right way. This met our marks.", "The HSE06 gap, against AlScN, AlBN, AlYN and ZnMgO films: 12% off on 13 values (mark 10%); the changes are 39% off; 7 of 8 go the right way. This missed our marks.", "The dopant's share past which rock salt is lower than wurtzite, against where it first appears in films: 33% off on 4 values (mark 25%). This missed our marks. It's 49% against 35 to 40% in AlScN, 37% against 58% in ZnMgO, and 19% against 30% in AlCrN.", "Other dopants weren't checked, nor the effects of vacancies or strain.", "VASP's r²SCAN+rVV10 differs by 1% on 7 energies (of 339 meV per formula unit on average).", "In undoped crystals, on 33 energies (of 350 meV per formula unit on average), the differences from the RPA are 3% for r²SCAN+rVV10, 5% for r²SCAN, 9% for PBEsol, 6% for LDA and 4% for HSE06.", "A doped cell's stress-free phases are searched twice, the second time harder. So a lower form may remain.", "Another quasi-random arrangement of the dopants changed 36 energies between phases by 5% on average, and 27 meV per formula unit at most."], "energy_over_the_wurtzite_phase_meV_per_formula_unit": {"layered hexagonal (held flat)": {"r²SCAN+rVV10": 135.2, "r²SCAN": 147.6, "PBEsol": 119.0, "LDA": 114.3, "HSE06": 145.5, "methods_agree_on_the_sign": "yes"}, "rock salt": {"r²SCAN+rVV10": 235.5, "r²SCAN": 292.0, "PBEsol": 217.3, "LDA": 201.4, "HSE06": 296.6, "methods_agree_on_the_sign": "yes"}, "zinc blende": {"r²SCAN+rVV10": 73.0, "r²SCAN": 71.9, "PBEsol": 68.3, "LDA": 69.7, "HSE06": 76.9, "methods_agree_on_the_sign": "yes"}}, "lowest_of_these": {"r²SCAN+rVV10": "wurtzite", "r²SCAN": "wurtzite", "PBEsol": "wurtzite", "LDA": "wurtzite", "HSE06": "wurtzite"}, "changes": {"from": "GaN, stress-free", "the layered hexagonal (held flat) phase's energy over the wurtzite phase's, in meV per formula unit": {"r²SCAN+rVV10": -355.0, "r²SCAN": -347.8, "PBEsol": -349.1, "LDA": -372.7, "HSE06": -344.2, "methods_agree_on_the_sign": "yes"}, "the rock salt phase's energy over the wurtzite phase's, in meV per formula unit": {"r²SCAN+rVV10": -655.8, "r²SCAN": -655.1, "PBEsol": -643.2, "LDA": -679.2, "HSE06": -658.5, "methods_agree_on_the_sign": "yes"}, "the zinc blende phase's energy over the wurtzite phase's, in meV per formula unit": {"r²SCAN+rVV10": 59.3, "r²SCAN": 57.9, "PBEsol": 56.7, "LDA": 58.9, "HSE06": 58.0, "methods_agree_on_the_sign": "yes"}, "the wurtzite phase's gap, in eV": {"r²SCAN+rVV10": 0.65, "r²SCAN": 0.68, "PBEsol": 0.69, "LDA": 0.63, "HSE06": 0.56, "methods_agree_on_the_sign": "yes"}, "the wurtzite phase's last filled and first empty levels, in eV": {"HSE06": [-0.79, -0.23]}}, "phases": {"wurtzite": {"search": "PET-MAD relaxed 51 starts, of which 51 kept this phase, and r²SCAN+rVV10 refined 2.", "r²SCAN+rVV10": {"a_A": 3.333, "c_A": 5.182, "c_over_a": 1.555, "mean_u": 0.3897, "least_and_most_buckling_of_a_column_A": [0.45, 0.65], "volume_per_cation_site_A3": 24.93, "by_element": {"Ga": {"coordination": 4.0, "bond_A": 1.965, "bader_charge_e": 1.64}, "Sc": {"coordination": 4.0, "bond_A": 2.078, "bader_charge_e": 1.89}, "N": {"coordination": 3.9, "bond_A": 2.004, "bader_charge_e": -1.74}}}, "r²SCAN": {"a_A": 3.337, "c_A": 5.203}, "PBEsol": {"a_A": 3.331, "c_A": 5.18}, "LDA": {"a_A": 3.303, "c_A": 5.125}, "gap_eV": {"r²SCAN+rVV10": 3.02, "r²SCAN": 3.04, "PBEsol": 2.58, "LDA": 2.76, "HSE06": 3.82}}, "layered hexagonal (held flat)": {"r²SCAN+rVV10": {"a_A": 3.488, "c_A": 4.515, "c_over_a": 1.295, "mean_u": 0.5, "least_and_most_buckling_of_a_column_A": [0.0, 0.0], "volume_per_cation_site_A3": 23.78, "by_element": {"Ga": {"coordination": 4.2, "bond_A": 2.014, "bader_charge_e": 1.67}, "Sc": {"coordination": 4.7, "bond_A": 2.129, "bader_charge_e": 1.9}, "N": {"coordination": 4.4, "bond_A": 2.06, "bader_charge_e": -1.76}}}, "r²SCAN": {"a_A": 3.492, "c_A": 4.533}, "PBEsol": {"a_A": 3.488, "c_A": 4.505}, "LDA": {"a_A": 3.459, "c_A": 4.457}, "gap_eV": {"r²SCAN+rVV10": 2.09, "r²SCAN": 2.09, "PBEsol": 1.67, "LDA": 1.66, "HSE06": 2.84}, "last_filled_and_first_empty_levels'_shifts_from_the_wurtzite_phase_eV": {"HSE06": [0.94, -0.04]}}, "rock salt": {"search": "PET-MAD relaxed 51 starts, of which 51 kept this phase, and r²SCAN+rVV10 refined 2.", "r²SCAN+rVV10": {"a_A": 4.34, "volume_per_cation_site_A3": 20.43, "by_element": {"Ga": {"coordination": 5.9, "bond_A": 2.143, "bader_charge_e": 1.69}, "Sc": {"coordination": 6.0, "bond_A": 2.199, "bader_charge_e": 1.92}, "N": {"coordination": 5.9, "bond_A": 2.164, "bader_charge_e": -1.78}}}, "r²SCAN": {"a_A": 4.349}, "PBEsol": {"a_A": 4.337}, "LDA": {"a_A": 4.299}, "gap_eV": {"r²SCAN+rVV10": 1.96, "r²SCAN": 1.98, "PBEsol": 1.53, "LDA": 1.48, "HSE06": 2.73}, "last_filled_and_first_empty_levels'_shifts_from_the_wurtzite_phase_eV": {"HSE06": [0.73, -0.36]}}, "zinc blende": {"search": "PET-MAD relaxed 51 starts, of which 51 kept this phase, and r²SCAN+rVV10 refined 2.", "r²SCAN+rVV10": {"a_A": 4.646, "volume_per_cation_site_A3": 25.07, "by_element": {"Ga": {"coordination": 4.0, "bond_A": 1.967, "bader_charge_e": 1.61}, "Sc": {"coordination": 4.0, "bond_A": 2.078, "bader_charge_e": 1.88}, "N": {"coordination": 3.9, "bond_A": 2.005, "bader_charge_e": -1.72}}}, "r²SCAN": {"a_A": 4.656}, "PBEsol": {"a_A": 4.644}, "LDA": {"a_A": 4.601}, "gap_eV": {"r²SCAN+rVV10": 3.04, "r²SCAN": 3.05, "PBEsol": 2.59, "LDA": 2.74, "HSE06": 3.88}, "last_filled_and_first_empty_levels'_shifts_from_the_wurtzite_phase_eV": {"HSE06": [-0.2, -0.14]}}}, "r²SCAN+rVV10_structure_of_the_wurtzite_phase": {"cell_A": [[9.999, 0.0, 0.0], [0.0, 11.546, 0.0], [0.0, 0.0, 10.364]], "fractional_positions": {"Ga": "0.9983 0.0037 0.9985; 0.1667 0.2435 0.9987; 0.9939 0.0040 0.5044; 0.1553 0.2528 0.5051; 0.9956 0.1682 0.7538; 0.1609 0.4132 0.7530; 0.9958 0.6685 0.2561; 0.1592 0.9193 0.2540; 0.9929 0.4964 0.5079; 0.9966 0.6681 0.7473; 0.1616 0.9203 0.7500; 0.3337 0.1707 0.2587; 0.5023 0.4112 0.2593; 0.5091 0.2486 0.5054; 0.5015 0.7508 0.0015; 0.5078 0.9206 0.2537; 0.5027 0.9140 0.7501; 0.8337 0.2501 0.9981; 0.6740 0.0012 0.5065; 0.8340 0.2498 0.5087; 0.6737 0.1647 0.7520; 0.8326 0.4159 0.7525; 0.6631 0.4968 0.9996; 0.8362 0.9128 0.2548; 0.6778 0.5000 0.5044; 0.8324 0.7481 0.5041; 0.6723 0.6680 0.7552; 0.8388 0.9185 0.7478", "Sc": "0.0013 0.1608 0.2475; 0.1622 0.4130 0.2454; 0.9964 0.4973 0.9883; 0.1598 0.7569 0.0002; 0.1559 0.7539 0.4956; 0.3320 0.0001 0.0046; 0.5001 0.2519 0.9960; 0.3337 0.0027 0.4847; 0.3294 0.1636 0.7380; 0.5073 0.4176 0.7381; 0.3371 0.4975 0.9998; 0.3338 0.6710 0.2476; 0.3293 0.4947 0.4939; 0.5111 0.7526 0.4993; 0.3322 0.6708 0.7490; 0.6722 0.9970 0.9921; 0.6677 0.1636 0.2522; 0.8314 0.4176 0.2495; 0.8353 0.7523 0.9940; 0.6693 0.6657 0.2428", "N": "0.9968 0.9904 0.1871; 0.1745 0.2407 0.1877; 0.9946 0.1667 0.4493; 0.1496 0.4127 0.4455; 0.9990 0.0049 0.6925; 0.1517 0.2535 0.6927; 0.9983 0.1681 0.9447; 0.1676 0.4045 0.9442; 0.9979 0.5111 0.1880; 0.1571 0.7558 0.2057; 0.9871 0.6579 0.4462; 0.1511 0.9265 0.4403; 0.9979 0.5002 0.7004; 0.1554 0.7565 0.6984; 0.9999 0.6660 0.9332; 0.1582 0.9273 0.9384; 0.3344 0.0018 0.2138; 0.4934 0.2502 0.1997; 0.3316 0.1832 0.4526; 0.5154 0.4126 0.4530; 0.3337 0.9869 0.6896; 0.5117 0.2419 0.6948; 0.3278 0.1671 0.9375; 0.5068 0.4200 0.9356; 0.3412 0.4947 0.2071; 0.5020 0.7622 0.1930; 0.3339 0.6703 0.4508; 0.5159 0.9245 0.4413; 0.3224 0.4960 0.6968; 0.5132 0.7509 0.6983; 0.3362 0.6720 0.9543; 0.4995 0.9091 0.9384; 0.6732 0.9919 0.1933; 0.8352 0.2496 0.1859; 0.6725 0.1651 0.4534; 0.8343 0.4114 0.4519; 0.6706 0.9990 0.6977; 0.8336 0.2508 0.6977; 0.6748 0.1690 0.9416; 0.8213 0.4113 0.9414; 0.6552 0.4928 0.1881; 0.8420 0.7539 0.1943; 0.6783 0.6598 0.4426; 0.8346 0.9151 0.4467; 0.6820 0.5085 0.6922; 0.8338 0.7529 0.6956; 0.6603 0.6612 0.9473; 0.8458 0.9213 0.9334"}}, "run_times": ["one phase's search with PET-MAD, and its r²SCAN+rVV10 relaxations in our DFT code, 6 runs (96 atoms): 123 to 249 s each on 4 vCPUs (AMD EPYC).", "one route's r²SCAN+rVV10 relaxations and elastic bands in our DFT code, with starts and steps from PET-MAD (96 atoms): 772 s on 4 vCPUs (AMD EPYC).", "r²SCAN+rVV10 single points in our DFT code, with a search for lower electronic states and Bader charges (96 atoms): 499 s on 16 vCPUs (AMD EPYC).", "the phases, bands and saddle relaxed again in r²SCAN, in our DFT code, with steps from PET-MAD (96 atoms): 811 s on 8 vCPUs (AMD EPYC).", "r²SCAN single points in our DFT code, with a search for lower electronic states (96 atoms): 280 s on 16 vCPUs (AMD EPYC).", "the phases, bands and saddle relaxed again in PBEsol, in our DFT code, with steps from PET-MAD (96 atoms): 511 s on 8 vCPUs (AMD EPYC).", "PBEsol single points in our DFT code, with a search for lower electronic states (96 atoms): 68 s on 16 vCPUs (AMD EPYC).", "the phases, bands and saddle relaxed again in LDA, in our DFT code, with steps from PET-MAD (96 atoms): 533 s on 8 vCPUs (AMD EPYC).", "LDA single points in our DFT code, with a search for lower electronic states (96 atoms): 61 s on 16 vCPUs (AMD EPYC).", "HSE06 single points in our DFT code, with a search for lower electronic states (96 atoms): 47 s on one H200."]}